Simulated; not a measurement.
{"step": "CH2CHCHCH* → CHCHCHCH* + H*", "face": "hexagonal MoSi₂(10-11)", "about": "Part of a network of reactions for the thermal atomic layer deposition of MoSi2 on itself. The slab was cut from the crystal at rev-vdW-DF2's lattice (a = 4.612, c = 6.600 Å), and is 6.8 Å thick, with its lowest 45% of atoms held and Si outermost. In rev-vdW-DF2 it had the lowest surface energy, by only 0.7%, of 24 endings of 6 low-index faces that aren't polar, each in its smallest cell, at chemical potentials midway between those of the film's equilibria with its two neighbouring solids. In rev-vdW-DF2's tests of this slab with Cl, CO and an adatom, a finer k-mesh than the energies' moved an energy of adsorption by up to 0.02 eV (1.5%), a wider cell (where the site was the same) by 0.02 eV (1.3%), and more held layers by 0.03 eV (2.0%), where the percentages are of those energies' mean size. The solid MoSi2 of a cycle's reactions is the usual form, against which this one's static energy is +0.028 eV an atom in rev-vdW-DF2. The film is taken to be this form of the crystal, though it may grow in another, or be amorphous.", "method": "Plane-wave PAW DFT in our DFT code. rev-vdW-DF2 made the structures and vibrations, from starts that learned potentials proposed, and r²SCAN+rVV10, optB88-vdW and RPBE are single points on those structures. optB88-vdW is close kin to rev-vdW-DF2, so their agreement shows little, and RPBE has no dispersion, so it binds large fragments too weakly. A star marks what is adsorbed. Each fragment is alone in its cell on a clean face, where a film that grows is crowded and rough. Energies are electronic, with no zero-point energy unless they say so. The slab is Mo18Si42, with its lowest 27 atoms held, in a cell of 1.07 nm² by 22.5 Å, with a dipole correction. Its k-mesh is 2×2 shifted for structures and 3×3 for energies, which are extrapolated from a Gaussian smearing of 0.2 eV. Each energy had a search for lower electronic states. rev-vdW-DF2's also tested for a magnet, and the other methods have spin only where it found one. Wavenumbers are with the slab held still, so by the reduced mass the stretch of a bond to one of its atoms is too low, by up to about half where that atom is much the lighter. Reactants and products are each at their lowest found, and apart, from runs that aren't among those timed here. Atoms count as bonded within 1.22 times the sum of their covalent radii plus 0.1 Å, and hollows of different stacking aren't told apart.", "search": "The learned potential PET-MAD began 18 scans and 40 guesses with the bonds half made, and refined the lowest, which it also tried at 24 other places. Another learned potential climbed from 32 copies of the lowest tops. A second search began from a low pose of CH2CHCHCH* that DFT had relaxed, and DFT also tried pulling that apart. DFT tried 3 of the lowest paths, and a lower one may exist. Moves between sites and conformers are taken to be faster than the step. One calculator jumped between all these structures, which is the likely cause of any warning on its trajectory's energy.", "known_errors": ["Against 15 barriers of small molecules on Ru, Rh, Ir and NiAl, derived from measurements (three are those of functionals that match molecular beams, one of them RPBE), the mean absolute error was 0.41 eV (46% of the mean size) in rev-vdW-DF2, 0.50 (55%) in r²SCAN+rVV10, 0.35 (39%) in optB88-vdW and 0.16 (18%) in RPBE. On average rev-vdW-DF2 put the 7 from the gas 0.56 eV (77%) too low, the 5 splittings on the surface 0.29 eV (31%) too low and the 3 recombinations 0.28 eV (22%) too high. In rev-vdW-DF2, 29 differences between them of over 0.2 eV (0.87 on average) were 58% off, and 86% had the right sign. So rev-vdW-DF2 missed our pass mark (0.2 eV and 25%, with differences under 50% off and 85% right in sign). RPBE met it. Trends between faces are barely tested. No measured case had a halogen, a precursor or a large ligand, or was on Mo or a silicide.", "A random 162 steps were searched again on PET-MAD alone, about three times as hard and from another seed. In rev-vdW-DF2 its top was over 0.1 eV lower (about 14% of a typical barrier) in 24, and that much higher in 11. Only 10 of the lower ones were converged saddles that lead to the products, and those were at most 0.5 eV lower.", "As a test of the program alone, VASP made r²SCAN+rVV10 single points on the same structures for 1099 steps of smaller fragments without spin. Its barriers differed from our DFT code's by a mean 0.004 eV (0.6% of their mean size), and by at most 0.03."], "outcome": "The top is a saddle that was converged on DFT's forces, with a negative curvature along its mode. DFT relaxations from its two sides gave the structures before and after it. Those could stop at 0.05 eV/Å, so either may be a shelf and no true minimum.", "top_above_the_reactants_eV": {"rev-vdW-DF2": 0.82, "r²SCAN+rVV10": 0.78, "optB88-vdW": 0.96, "RPBE": 0.91, "range": "0.18 eV, 21% of their mean size (0.18 eV without RPBE)"}, "reaction_energy_eV": {"rev-vdW-DF2": -0.1, "r²SCAN+rVV10": -0.24, "optB88-vdW": -0.04, "RPBE": -0.01, "range": "0.23 eV, of values near zero (0.20 eV without RPBE)", "signs": "too near zero to tell"}, "rates": {"about": "By transition-state theory, at kT/h over the highest in free energy of the top and the two sides, with no tunnelling, diffusion or count of equivalent paths. Where two fragments meet, a constant is per site, and is to be multiplied by both coverages. The adsorbate's atoms vibrate harmonically on a rigid slab, with imaginary modes and those under 50 cm⁻¹ raised to that, which understates the entropy of what is loosely bound.", "°C": [200, 300, 400], "forward": {"rev-vdW-DF2_zero_point_change_to_the_top_eV": -0.15, "rev-vdW-DF2_prefactor_over_the_top_at_300_°C_per_s": "4.4e+12", "log10_rate_constant_per_s": {"rev-vdW-DF2": [5.4, 6.7, 7.6], "r²SCAN+rVV10": [5.9, 7.1, 7.9], "optB88-vdW": [4.0, 5.5, 6.6], "RPBE": [4.5, 5.9, 7.0], "range": [1.9, 1.6, 1.3], "range_without_RPBE": [1.9, 1.6, 1.3]}}, "backward": {"rev-vdW-DF2_zero_point_change_to_the_top_eV": -0.03, "rev-vdW-DF2_prefactor_over_the_top_at_300_°C_per_s": "6.8e+12", "log10_rate_constant_per_s": {"rev-vdW-DF2": [3.3, 5.0, 6.2], "r²SCAN+rVV10": [2.2, 4.1, 5.4], "optB88-vdW": [2.5, 4.3, 5.6], "RPBE": [3.3, 5.0, 6.2], "range": [1.1, 0.9, 0.8], "range_without_RPBE": [1.1, 0.9, 0.8]}}}, "in_rev-vdW-DF2": {"apart": {"CH2CHCHCH*": "C to 1 Mo and 1 Si; C to 1 Mo; C to 1 Si (×2)", "CHCHCHCH*": "C to 1 Mo and 1 Si; C to 1 Mo; C to 1 Si; C to 2 Si", "H*": "H to 1 Mo and 1 Si"}, "along_the_path": {"before": {"eV_against_the_top_on_the_structures_mesh": -0.05, "parting_C7–H8_Å": 1.24, "bonded": "C to 2 Si; C to 1 Si; C to 1 Mo; C to 1 Mo and 1 Si; H to 1 Mo"}, "top": {"eV_against_the_top_on_the_structures_mesh": 0.0, "parting_C7–H8_Å": 1.48, "bonded": "C to 2 Si; C to 1 Si; C to 1 Mo; C to 1 Mo and 1 Si; H to 1 Mo"}, "after": {"eV_against_the_top_on_the_structures_mesh": -0.37, "parting_C7–H8_Å": 2.28, "bonded": "C to 2 Si; C to 1 Si; C to 1 Mo; C to 1 Mo and 1 Si; H to 2 Mo"}}, "at_the_top": {"bonds_to_the_slab_Å": {"C1–Si(s)": [1.87, 1.97], "C3–Si(s)": [2.01], "C5–Mo(s)": [2.36], "C7–Si(s)": [1.9], "C7–Mo(s)": [2.38], "H8–Mo(s)": [1.82]}, "own_bonds_Å": {"C1–H2": 1.1, "C1–C3": 1.53, "C3–H4": 1.11, "C3–C5": 1.5, "C5–H6": 1.1, "C5–C7": 1.43, "C7–H9": 1.1}, "bader_charge_e": -2.66, "bader_charges_e": {"C1": -1.25, "H2": 0.04, "C3": -0.48, "H4": 0.01, "C5": -0.16, "H6": 0.02, "C7": -0.78, "H8": -0.11, "H9": 0.05}, "work_function_eV": {"clean": 5.07, "with_it": 4.36}, "d_band_centre_of_the_bonded_atoms_when_clean_eV": -0.1, "largest_move_of_a_slab_atom_Å": 0.58, "wavenumbers_cm-1": "777i 256 302 338 436 461 511 581 604 623 660 834 854 930 964 978 1044 1101 1142 1187 1240 1346 1564 2877 2942 2965 2988", "structure_Å": "C1 0.00 0.00 1.17; H2 0.23 0.30 2.21; C3 -0.97 -1.17 1.03; H4 -1.81 -1.09 1.75; C5 -0.16 -2.43 1.14; H6 0.66 -2.36 1.87; C7 -0.59 -3.76 0.84; H8 0.28 -4.40 -0.17; H9 -0.16 -4.53 1.49; Si(s) -0.46 1.29 -0.11; Si(s) 1.48 -0.55 -0.01; Si(s) -1.58 -1.09 -0.89; Mo(s) 0.43 -2.85 -1.11; Si(s) -2.29 -4.23 0.12"}}, "run_times": ["a search for a fragment's poses with the learned potential PET-MAD (69 atoms): 387 s on 16 vCPUs (AMD EPYC).", "a search for a step's saddles with the learned potential PET-MAD, 2 runs (69 atoms): 397 to 482 s each on 16 vCPUs (Intel Xeon).", "rev-vdW-DF2 search for a saddle and its ends in our DFT code, with the learned potential PET-MAD choosing the steps, 4 runs (69 atoms): 208 to 1,772 s each on 16 vCPUs (AMD EPYC, Intel Xeon).", "rev-vdW-DF2 relaxation of a slab in our DFT code (60 atoms): 35 s on 16 vCPUs (Intel Xeon).", "rev-vdW-DF2 single point on a slab in our DFT code, with a search for lower electronic states, 3 runs (60 to 69 atoms): 17 to 401 s each on 16 vCPUs (AMD EPYC, Intel Xeon).", "r²SCAN+rVV10 single point on a slab in our DFT code, with a search for lower electronic states, 2 runs (60 to 69 atoms): 61 to 119 s each on 16 vCPUs (AMD EPYC, Intel Xeon).", "optB88-vdW single point on a slab in our DFT code, with a search for lower electronic states, 2 runs (60 to 69 atoms): 19 to 101 s each on 16 vCPUs (AMD EPYC, Intel Xeon).", "RPBE single point on a slab in our DFT code, with a search for lower electronic states, 2 runs (60 to 69 atoms): 27 to 34 s each on 16 vCPUs (Intel Xeon).", "searches for saddles and their ends with a learned potential, and not DFT (69 atoms): 7 s on one shared H100.", "rev-vdW-DF2 force constants of an adsorbate by finite differences in our DFT code, 2 runs (69 atoms): 225 to 365 s each on 16 vCPUs (AMD EPYC)."]}